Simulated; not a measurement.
{"formula": "Rb2ZnBr4", "space_group": "Pnma", "property": "band gap under pressure", "method": {"name": "r²SCAN+rVV10, from cells of slightly less and more volume with the shape and atoms relaxed, at 0 K", "program": "dft", "known_error": "In our tests of r²SCAN on nine mostly stiff crystals without moments, the gap's dE/d ln V was on average 1.0 eV from the measured one and its dE/dP 7 meV per GPa, though a soft crystal's error per GPa can be many times that."}, "notes": ["The remaining notes are on the crystal's structure and ground state.", "The gap of a halide in r²SCAN+rVV10 is typically 25 to 35% too narrow, by our tests."], "caution": "Some of these results are doubtful; see the notes after them.", "structure": {"cell": {"a": 9.661, "b": 7.488, "c": 13.178}, "sites": [["Rb", "4c", 0.0207, 0.25, 0.1707], ["Rb", "4c", 0.3778, 0.25, 0.9163], ["Zn", "4c", 0.2741, 0.25, 0.5763], ["Br", "4c", 0.0205, 0.25, 0.9082], ["Br", "4c", 0.1849, 0.25, 0.4055], ["Br", "8d", 0.1746, 0.5079, 0.6548]], "relaxed_in": "r²SCAN+rVV10", "starting_structure": "a calculated one from the Materials Project"}, "values": {"gap_slope_with_pressure_meV_per_GPa": 34.9, "gap_slope_with_log_volume_eV": -0.5, "least_direct_gap_slope_with_log_volume_eV": -0.5, "hydrostatic_bulk_modulus_GPa": 14.4}, "ground_state": {"method": "r²SCAN+rVV10", "program": "dft", "energy_above_hull_meV_per_atom": 0, "band_gap_eV": 4.3, "magnetic_order": "none"}, "notes_on_the_results": {"notes": ["With 2% less and more volume (steps of 0.02 in ln V), and the shape and atoms relaxed, the pressure changes by +0.31 and −0.27 GPa, which is a bulk modulus of 14.4 GPa. Each 1% of volume changes a by 0.20%, b by 0.30% and c by 0.49%.", "The r²SCAN+rVV10 gap changes by +10 meV when squeezed and by −10 meV when stretched, so dE/d ln V is −0.50 eV and dE/dP is 34.9 meV per GPa.", "The gap stays direct, so the least direct gap has nearly the same slope.", "Its elastic constants didn't settle whether the structure is mechanically stable, and these results are for it with its symmetry kept.", "A slope of under 1 eV in the volume is within the method's error, so even its sign is unsure."]}, "run_times": {"this_property": ["r²SCAN+rVV10 relaxation in a fixed cell, 6 runs (28 atoms, 54 k-points): from 31 s (1 step) to 55 s (4 steps) on 16 vCPUs (Intel Xeon), summing to 4.3 min.", "r²SCAN+rVV10 single point with band energies, 3 runs (28 atoms, 12 k-points, bands at 20 k-points): 16 to 27 s each on 16 vCPUs (Intel Xeon), summing to 61 s.", "Together these used 85 vCPU-minutes."]}}